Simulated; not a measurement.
{"property": "migration barrier of a dopant or an impurity", "host": "Y2O3", "host_structure": "bixbyite", "guest": "Ga", "defect": "interstitial Ga", "charge": 3, "unpaired_electrons": 0, "choice_of_charge": "A rough first look in r²SCAN tried the charges +3 and +1. This one was taken as the lowest of those over part of the gap. It needn't be the stable one at a given Fermi level.", "definition": "The highest point of the lowest path that was found on which the guest can travel without end in at least one direction, counted from the defect's lowest form (a form is a relaxed local minimum), at a fixed charge and spin. As for diffusion in equilibrium, the path needn't pass through that form, though a guest that starts there has to get out of it first. The guest may take a host atom's site while that atom stays beside it (within 3.3 Å for the lowest form, unless the path has a lower one, and about 4.7 Å on the way, or 0.3 Å more in the larger cell). It leaves out the energy to form the defect, and any trapping at others.", "method": "Plane-wave PAW DFT in our DFT code, on the host's r²SCAN lattice, with the supercell fixed and all atoms free. Forms were relaxed from many starts and joined by climbing-image elastic bands, in r²SCAN at 420 eV, in 80 sites with one mean-value k-point. The search then went on from its low forms and hops in 320 sites with the Γ point. In all it took 104 relaxations and 49 bands in r²SCAN. r²SCAN's barrier is from single points on the deciding structures, at 520 eV with one mean-value k-point. HSE06's adds to each of those the change from r²SCAN to HSE06 in the 80-site cell, where both relaxed the forms and the bands. HSE06 had no search of its own. The barrier has no spin polarisation. Single points at 420 eV, with the searches' k-points, then tested the lowest form and the highest saddle against r²SCAN's triplet and, if that lay under 2.5 eV above, against a start with opposite spins. Warnings about magnetism can come from those. A charged cell has a uniform background, and no correction, which would nearly cancel in a barrier. There is no zero-point, thermal, spin–orbit or added dispersion term.", "known_errors": "Against measured barriers of interstitials, r²SCAN missed 13 in covalent semiconductors, mostly silicon, by 0.11 eV on average (at worst 0.75 too low); 5 of H, Li and He in TiO₂, SnO₂ and In₂O₃ by 0.42 eV on average (at worst 1.15 too low); and 10 loosely measured ones, most in nitrides, by 0.43 eV on average (at worst 1.15 too low). HSE06 did about as well. None was of a halogen or in HfO₂, ZrO₂ or Al₂O₃, and a measured barrier can include trapping or be along a harder direction. The search can miss a lower form or path. A second one, with other random starts and twice the effort, moved 3 of 97 barriers by over 0.1 eV. VASP, on the same structures, came within 0.02 eV of 18 r²SCAN barriers of closed-shell defects in hosts with a gap, on average, and 0.11 at worst.", "migration_barrier_eV": {"r2SCAN": 1.34, "HSE06": 1.5}, "r2SCAN_barrier_is_for_travel": "in all three dimensions", "directions": {"about": "These are r²SCAN's as relaxed, and those by extent count from form A. Directions and planes are in the conventional cell, and stand for their equivalents, which together may span more dimensions than one path does. All but the lowest had a lighter search, and so are upper bounds.", "r2SCAN_barriers_by_extent_of_travel_eV": {"in all three dimensions": 1.34}}, "path": {"about": "Structures and energies here are r²SCAN's as relaxed, before the final single points, and energies count from form A. A letter stands for all of a form's copies by symmetry, and a hop may be taken either way. Up to five of the lowest forms are listed, with those on the path. Other atoms than those named may lie well off their sites.", "forms": {"A": {"r2SCAN_energy_eV": 0.0, "is": "Ga between the sites. Nearest to the guest are 4 O at 1.83 to 1.87 Å."}, "B": {"r2SCAN_energy_eV": 0.64, "is": "Ga between the sites. Nearest to the guest are 6 O at 2.06 Å."}, "C": {"r2SCAN_energy_eV": 0.78, "is": "Ga between the sites. Nearest to the guest are 4 O at 1.90 to 1.93 Å."}, "D": {"r2SCAN_energy_eV": 0.82, "is": "Ga between the sites. Nearest to the guest are 6 O at 1.99 to 2.25 Å."}, "E": {"r2SCAN_energy_eV": 1.12, "is": "Ga between the sites, with a displaced Y atom 3.0 Å from it. Nearest to the guest are 3 O at 1.81 Å."}}, "hops": [{"hop": 1, "between": ["A", "C"], "largest_moves": "Ga by 2.2 Å", "r2SCAN_energies_along_it_eV": [0.0, 0.82, 1.34, 1.08, 0.79, 0.8, 0.78], "is_the_highest": true}], "a_sequence_of_hops_that_repeats": [1, 1], "at_the_highest_saddle": "Nearest to the guest are 3 O at 1.78 to 1.80 Å."}, "r2SCAN_as_relaxed_by_sites_in_the_supercell_eV": {"80": 1.42, "320": 1.34, "80, for the larger cell's form and saddle": 1.42}, "structures": {"about": "The cells are the host's r²SCAN ones. The atoms are those within 4.5 Å of the guest, in Å from it, as r²SCAN relaxed them. The saddle needn't lie beside the lowest form.", "space_group": "Ia-3 (206)", "conventional_cell_ang": [[10.609, 0.0, 0.0], [0.0, 10.609, 0.0], [0.0, 0.0, 10.609]], "supercell_ang": [[-10.609, 10.609, 10.609], [10.609, -10.609, 10.609], [10.609, 10.609, -10.609]], "lowest_form": ["Ga 0.00 0.00 0.00", "O 0.99 -1.08 -1.09", "O -0.99 -1.08 1.09", "O 1.19 0.96 1.08", "O -1.19 0.96 -1.08", "O 1.41 1.79 -1.57", "O -1.41 1.79 1.57", "Y 0.00 2.77 0.00", "Y 2.87 0.31 -0.41", "Y -2.87 0.31 0.41", "Y -0.11 0.36 2.90", "Y 0.11 0.36 -2.90", "Y 0.00 -2.95 0.00", "O 3.83 -0.71 1.26", "O -3.83 -0.71 -1.27", "O 1.32 -1.17 3.70", "O -1.32 -1.17 -3.70", "O 1.38 -3.56 1.63", "O -1.38 -3.56 -1.63", "Y -2.34 -2.44 2.68", "Y 2.34 -2.44 -2.69", "O -1.57 -0.80 4.03", "O 1.57 -0.80 -4.04", "O 3.91 -1.20 -1.62", "O -3.91 -1.20 1.62", "O 1.50 -3.99 -1.28", "O -1.50 -3.99 1.28", "O -1.10 4.16 -1.20", "O 1.10 4.16 1.20"], "highest_saddle": ["Ga 0.00 0.00 0.00", "O -1.61 0.64 -0.41", "O 0.70 -1.56 -0.52", "O 0.40 0.63 1.64", "Y -0.96 -1.03 -2.37", "Y 2.31 -0.86 1.26", "Y -0.74 2.58 0.85", "O 0.57 0.61 -2.76", "O -2.05 -2.23 -0.84", "O 3.12 0.26 -0.45", "O 0.68 3.06 -0.81", "Y -0.70 -3.11 0.81", "O 0.78 -2.22 2.32", "O -2.11 -1.76 2.02", "Y -3.40 -0.79 0.45", "Y 2.31 1.90 -1.86", "Y -0.67 -0.80 3.48", "O -2.29 0.36 -3.32", "Y -3.01 1.98 -1.91", "O 0.43 -2.23 -3.46", "O 3.27 0.71 2.43", "O 0.81 3.55 2.08", "O -2.20 3.56 -0.48", "Y 1.68 -3.47 -1.94", "Y 1.69 1.98 3.46"]}, "warnings_in_any_run_including_those_set_aside": {"cutoff_below_recommended": "The cutoff of 420 eV is below the recommended 500 eV.", "neb_end_point": "The first end point is at least 1.003 eV higher than another geometry on the same side of the energy maximum, so the barrier from this end point is underestimated.", "lost_moment": "An atom or the cell lost its initial magnetic moment."}, "run_times": ["a first look at one charge, with several r²SCAN relaxations side by side, in our DFT code (81 atoms): 195 s on 16 vCPUs (AMD EPYC).", "a stretch of the search, which is many r²SCAN relaxations and elastic bands, in our DFT code, 2 runs (81 to 321 atoms): 2,129 to 4,262 s each on 16 vCPUs (AMD EPYC).", "r²SCAN single point, in our DFT code, 2 runs (81 atoms): 24 to 31 s each on 16 vCPUs (AMD EPYC).", "r²SCAN single point, at the higher cutoff and on the finer mesh, in our DFT code, 2 runs (321 atoms): 167 to 190 s each on 16 vCPUs (AMD EPYC).", "relaxations in r²SCAN and then in HSE06, in our DFT code (81 atoms): 76 s on 16 vCPUs (AMD EPYC).", "elastic bands in r²SCAN and then in HSE06, with their ends' relaxations, in our DFT code (81 atoms): 321 s on 16 vCPUs (AMD EPYC).", "HSE06 single point, in our DFT code (81 atoms): 66 s on 16 vCPUs (AMD EPYC).", "r²SCAN single points that test a closed shell against spin-polarised states, in our DFT code, 3 runs (81 to 321 atoms): 59 to 448 s each on 16 vCPUs (AMD EPYC)."]}